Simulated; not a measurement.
{"formula": "Ba2Te3", "space_group": "P-1", "property": "phonon spectrum", "method": {"name": "harmonic phonons by finite displacements in r²SCAN+rVV10", "program": "The DFT code for the forces and phonopy 4.13 for the interpolation, with our own scripts for the force constants and sums", "known_error": "In our tests of r²SCAN on insulators without moments, the highest optical frequency at Γ, without any longitudinal shift, was typically 1.3% from the measured one (91 crystals) and the entropy at 298 K 1.2% (62), with nine in ten within about 6 and 4%, but one soft polar mode was 30% too low."}, "notes": ["The force constants are from frozen waves at 12 distinct wavevectors, on a superlattice that is at least 13 Å across.", "The LO–TO splitting is from Born charges and ε∞ found by perturbation theory with r²SCAN.", "The optical frequencies at Γ are without the shift of the longitudinal modes.", "The sums over the modes are given whether or not the crystal survives to each temperature, and leave out anharmonicity and thermal expansion.", "An instability between the calculated wavevectors could be missed, as could a weak one to a uniform strain.", "The Debye temperature is that of a Debye spectrum with the same mean frequency, and can lie far from the usual one, which rests on the sound waves.", "Wavevectors q are in the reciprocal axes of the conventional cell.", "The values leave out spin–orbit coupling.", "The remaining notes are on the crystal's structure and ground state.", "Without spin–orbit coupling, a narrow gap in r²SCAN+rVV10 of a compound of Sb, Te, Hg or Tl can be too wide as well as too narrow."], "caution": "Some of these results are doubtful; see the notes after them.", "structure": {"cell": {"a": 5.289, "b": 5.881, "c": 7.133, "alpha": 84.03, "beta": 78.66, "gamma": 73.53}, "sites": [["Ba", "2i", 0.3325, 0.2874, 0.2334], ["Te", "1a", 0, 0, 0], ["Te", "2i", 0.3014, 0.3077, 0.7226]], "relaxed_in": "r²SCAN+rVV10", "starting_structure": "a calculated one from the Alexandria database"}, "values": {"has_imaginary_modes": false, "highest_frequency_cm-1": 147, "optical_frequencies_at_gamma_cm-1": [43, 58, 60, 74, 79, 94, 95, 101, 104, 107, 116, 117], "highest_longitudinal_frequency_at_gamma_cm-1": 147, "frequencies_at_zone_boundary_cm-1": {"q = (0, 0, 1/2)": [10, 27, 37, 49, 62, 67, 72, 85, 96, 99, 105, 108, 112, 118, 135], "q = (1/2, 0, 1/2)": [19, 46, 50, 60, 72, 72, 78, 80, 89, 92, 97, 109, 109, 120, 122], "q = (0, 1/2, 0)": [21, 48, 55, 56, 61, 66, 75, 85, 87, 95, 106, 108, 111, 118, 127], "q = (1/2, 1/2, 0)": [24, 28, 46, 50, 53, 62, 76, 85, 89, 90, 99, 103, 108, 115, 119], "q = (1/2, 1/2, 1/2)": [26, 41, 43, 51, 70, 74, 84, 87, 89, 94, 101, 104, 108, 111, 127], "q = (1/2, 0, 0)": [26, 46, 49, 52, 61, 70, 84, 85, 91, 96, 101, 104, 113, 116, 121], "q = (0, 1/2, 1/2)": [38, 43, 49, 57, 68, 68, 77, 80, 93, 94, 99, 108, 111, 122, 123]}, "dispersion_cm-1": {"(ζ, 0, 0)": {"ζ = 0": [0, 0, 0, 43, 60, 60, 74, 90, 95, 98, 104, 106, 116, 116, 130], "ζ = 1/8*": [8, 16, 26, 45, 55, 61, 76, 87, 97, 100, 103, 106, 112, 120, 127], "ζ = 1/4*": [17, 30, 49, 50, 51, 62, 76, 83, 98, 100, 101, 105, 109, 121, 123], "ζ = 3/8*": [24, 41, 49, 51, 61, 70, 76, 82, 96, 98, 101, 105, 110, 117, 122], "ζ = 1/2": [26, 46, 49, 52, 61, 70, 84, 85, 91, 96, 101, 104, 113, 116, 121]}, "(0, ζ, 0)": {"ζ = 0": [0, 0, 0, 43, 58, 60, 74, 87, 95, 97, 103, 104, 116, 117, 141], "ζ = 1/8*": [7, 16, 20, 48, 56, 59, 76, 87, 92, 99, 102, 105, 115, 118, 139], "ζ = 1/4*": [14, 31, 38, 53, 56, 60, 76, 85, 91, 99, 103, 105, 114, 120, 134], "ζ = 3/8*": [19, 44, 50, 55, 58, 66, 75, 83, 91, 96, 105, 107, 112, 119, 129], "ζ = 1/2": [21, 48, 55, 56, 61, 66, 75, 85, 87, 95, 106, 108, 111, 118, 127]}, "(0, 0, ζ)": {"ζ = 0": [0, 0, 0, 43, 58, 60, 74, 87, 94, 95, 104, 105, 111, 116, 145], "ζ = 1/8*": [5, 9, 19, 43, 55, 62, 74, 89, 93, 96, 104, 106, 112, 116, 144], "ζ = 1/4*": [9, 17, 37, 42, 51, 65, 76, 89, 95, 96, 103, 107, 114, 115, 141], "ζ = 3/8*": [10, 24, 39, 49, 54, 65, 77, 85, 96, 98, 104, 108, 113, 116, 137], "ζ = 1/2": [10, 27, 37, 49, 62, 67, 72, 85, 96, 99, 105, 108, 112, 118, 135]}}, "density_of_states": {"bin_width_cm-1": 10, "percent_of_modes": [0, 2, 5, 4, 9, 10, 7, 9, 11, 13, 13, 10, 6, 2, 0]}, "mean_frequency_cm-1": 80, "mean_frequency_by_element_cm-1": {"Ba": 76, "Te": 82}, "debye_temperature_of_the_mean_frequency_K": 153, "widest_gap_cm-1": 0, "zero_point_energy_meV_per_atom": 14.8, "vibrational_free_energy_meV_per_atom": {"50 K": 13, "100 K": 3, "200 K": -33, "298 K": -81, "600 K": -272, "1000 K": -585}, "vibrational_entropy_J_per_K_mol_atoms": {"50 K": 11.9, "100 K": 25.5, "200 K": 41.6, "298 K": 51.4, "600 K": 68.7, "1000 K": 81.4}, "isochoric_heat_capacity_J_per_K_mol_atoms": {"50 K": 16.2, "100 K": 22.1, "200 K": 24.2, "298 K": 24.6, "600 K": 24.9, "1000 K": 24.9}, "isochoric_specific_heat_at_298_K_J_per_g_K": 0.187, "mean_on_site_force_constant_N_per_m": {"Ba": 54, "Te": 58}, "rms_displacement_along_one_axis_at_298_K_Å": null, "rms_displacement_along_one_axis_at_0_K_Å": null, "rms_displacement_by_axis_at_298_K_Å": null}, "ground_state": {"method": "r²SCAN+rVV10", "program": "dft", "energy_above_hull_meV_per_atom": 72, "magnetic_order": "none"}, "notes_on_the_results": {"notes": ["No mode is imaginary at the wavevectors that were calculated. Between them the interpolation dips to 3i cm⁻¹ in a few modes, which is probably its own error.", "The zone's boundary is listed only where a wave doubles the cell. The softest mode there has 62% of its kinetic energy on Te and 38% on Ba. Te moves furthest.", "The spectrum has no gap wider than 6 cm⁻¹.", "The displacements are unsettled and may be far off, and the sums at 50 to 200 K are less sure than the rest, since they rest on the longest waves, which the interpolation makes too soft.", "The dispersion's lines are in the reciprocal axes of the conventional cell, and run from Γ up to the wave that doubles the primitive cell. A point with * is interpolated, which is least sure for the lowest branches, and can make a real mode imaginary. At ζ = 0 the longitudinal modes have their shift for that direction. Here the interpolation may well make the lowest modes too soft."]}, "run_times": {"this_property": ["r²SCAN+rVV10 single point, 40 runs (5 atoms): from 22 s (128 k-points) to 44 s (144 k-points) on 4 vCPUs (Intel Xeon), summing to 23 min.", "r²SCAN+rVV10 single point, 190 runs: from 9 s (10 atoms, 64 k-points) to 93 s (40 atoms, 16 k-points) on 16 vCPUs (Intel Xeon), summing to 88 min.", "r²SCAN DFPT permittivity and Born charges with their ground state (5 atoms, 120 k-points, 175-point k-mesh for the density and further k-points of its own for the field's response): 2.6 min on 16 vCPUs (Intel Xeon).", "phonopy, phonon spectrum and thermal properties from given force constants, 2 runs (5 atoms): 3 s each on 4 vCPUs (Intel Xeon).", "phonopy, phonon density of states from given force constants (5 atoms): 3 s on 4 vCPUs (Intel Xeon).", "phonopy, phonon dispersion from given force constants (5 atoms): 2 s on 4 vCPUs (Intel Xeon).", "Together these used 26 vCPU-hours."]}}